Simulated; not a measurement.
{"formula": "Ni3Co3Te8", "space_group": "R-3m", "property": "Bader charges", "method": {"name": "r²SCAN, with Bader's analysis of the density", "program": "our DFT code", "known_error": "In our tests on over 100 crystals, our DFT code's and VASP's mean charges of an element differed by 0.01 e in the median, and by about 0.3 e at most, in perchlorates, where our DFT code's match a calculation with all the electrons."}, "notes": ["Sites are numbered by element in the order of the structure's list, and are given only where an element's atoms differ by 0.05 e or more.", "A Bader charge is not an oxidation state: in a salt it's usually smaller, and in an alloy it also counts how the atoms share the space.", "Our own script averages the atoms' charges, and gives any maximum of the density on a bond between two like atoms of a non-metal or metalloid to those atoms.", "Electrons between the atoms, as in an electride, count as an atom's unless the density has a maximum there.", "The values leave out spin–orbit coupling."], "values": {"mean_charges_e": {"Ni": 0.04, "Co": 0.14, "Te": -0.07}, "charges_of_unlike_sites_e": {"Ni1": 0.08, "Ni2": 0.02}, "mean_basin_volumes_Å3": {"Ni": 14.9, "Co": 12.0, "Te": 26.9}}, "structure": {"cell": {"a": 7.455, "c": 18.432}, "sites": [["Ni", "3a", 0, 0, 0], ["Ni", "6c", 0, 0, 0.3744], ["Co", "9d", 0.5, 0, 0.5], ["Te", "6c", 0, 0, 0.2409], ["Te", "18h", 0.1556, 0.8444, 0.0877]], "relaxed_in": "r²SCAN", "starting_structure": "a calculated one from the Alexandria database"}, "ground_state": {"method": "r²SCAN", "program": "our DFT code", "energy_above_hull_meV_per_atom": 0, "magnetic_order": "none"}, "run_times": {"this_property": ["Our DFT code, r²SCAN single point with Bader charges (14 atoms, 7×7×7 k-mesh): 17 s on 16 vCPUs (AMD EPYC)."]}}